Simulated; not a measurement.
{"formula": "Ba2YGaTe5", "space_group": "Cmc2_1", "property": "self-trapping of a carrier as a small polaron", "of": {"carrier": "electron"}, "method": {"name": "r²SCAN+rVV10 supercell at one k-point, searched from several distortions in PBEsol, with the carrier's self-interaction avoided by taking its energy from an orbital of the distorted, neutral cell and its forces from a run with a twentieth of it", "program": "VASP 6.6.1, with our DFT code for the permittivities", "known_error": "In 34 cases in oxides and halides, of which only three were free holes, it agreed with measurement on whether a carrier traps itself."}, "notes": ["A starting distortion around a single atom was calculated for Ga and Y, and for no other element.", "Only a few of the crystal's bonds and sites were distorted, so a trap elsewhere isn't ruled out.", "The values leave out spin–orbit coupling.", "The remaining notes are on the crystal's structure and ground state.", "Without spin–orbit coupling, a narrow gap in r²SCAN+rVV10 of a compound of Sb, Te, Hg or Tl can be too wide as well as too narrow.", "With spin–orbit coupling a gap in r²SCAN+rVV10 is usually too narrow, so it needn't be nearer the real one than the gap without."], "values": {"trapping_energy_eV": 0.0}, "structure": {"cell": {"a": 4.467, "b": 20.16, "c": 14.149}, "sites": [["Ba", "4a", 0, 0.1215, 0], ["Ba", "4a", 0, 0.1268, 0.3612], ["Y", "4a", 0, 0.204, 0.6625], ["Ga", "4a", 0, 0.4405, 0.2609], ["Te", "4a", 0, 0.0439, 0.653], ["Te", "4a", 0, 0.2969, 0.0175], ["Te", "4a", 0, 0.3126, 0.3168], ["Te", "4a", 0, 0.3518, 0.6795], ["Te", "4a", 0, 0.4984, 0.9207]], "relaxed_in": "r²SCAN+rVV10", "starting_structure": "a measured one from the Crystallography Open Database"}, "ground_state": {"method": "r²SCAN+rVV10", "program": "our DFT code", "energy_above_hull_meV_per_atom": 0, "magnetic_order": "none"}, "notes_on_the_results": {"notes": ["The supercell has 54 atoms, and its images lie 12.1 Å apart. In that cell, at one mean-value k-point, away from Γ, VASP relaxed two starting distortions with PBEsol, in which none bound the electron, and then the likeliest of them with r²SCAN+rVV10. In r²SCAN+rVV10, at that k-point, the undistorted cell's lowest empty orbital is 46% on Ga and 45% on Te, counting only what lies within spheres about the atoms, which would miss much of it if it is s-like.", "No self-trapped electron was found. From the likeliest starting structure it spread too far to count as localised in both functionals, even when the forces that it exerts on the atoms were artificially increased. So the trapping energy is given as 0. A large polaron, wider than the cell, isn't ruled out."]}, "run_times": {"this_property": ["Our DFT code, r²SCAN single point (18 atoms, 20 k-points): 29 s on 4 vCPUs (AMD EPYC).", "Our DFT code, r²SCAN single point (18 atoms, 81 k-points): 22 s on 16 vCPUs (AMD EPYC).", "Our DFT code, r²SCAN single point with band energies, 2 runs (18 atoms, 40 k-points): 23 s (bands at 16 k-points) and 54 s (bands at 66 k-points) on 16 vCPUs (AMD EPYC).", "Our DFT code, r²SCAN DFPT Γ-point phonons, permittivity and Born charges with their ground state (18 atoms, 81 k-points, further k-points of its own for the field's response): 16 s on one H100 GPU."]}}